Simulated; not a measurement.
{"reaction": "W(iBu)F5 → WF5 + iBu", "what": "Loss of iBu from pentafluoro(isobutyl)tungsten as a radical, in the gas", "ligands": {"iBu": "isobutyl"}, "about": "Each species is calculated as one uncharged molecule in vacuum, in its lowest form found, whatever its form in a real solid, liquid or vapour. Molecules are chosen to fill series, and some have never been made.", "series": ["Loss of X from WF5X as a radical, in the gas"], "method": {"program": "The DFT code, in Gaussian basis sets, with all electrons and scalar relativity (X2C).", "structures": "Shapes, conformers and spins were searched with the learned potential OrbMol-v2. The lowest few of each spin were then relaxed in PBE0-D3(BJ), which also gave the harmonic vibrations. That used x2c-TZVPPall on C and H, and the energies' basis on other atoms.", "energies": "Single points on those structures, each with a search for lower electronic states, in x2c-TZVPPall (quadruple zeta from K on) with added diffuse functions, and with no counterpoise correction. Open shells are unrestricted, and so is a singlet where that lowers it. Each species has the spin that is lowest in ωB97M-V, which is the main method. ωB97M(2) is a double hybrid. Its second-order term can fail badly for a partly filled d shell, above all in the first row.", "CCSD(T)": "On restricted Hartree–Fock orbitals, in x2c-TZVPPall, plus MP2's change on going to x2c-QZVPPall with added diffuse functions. Hf to Hg instead have cc-pwCVTZ-PP and cc-pwCVQZ-PP, with core potentials. The valence is correlated, with any shells just under it, and the rest is frozen. It isn't extrapolated to a complete basis.", "thermal_terms": "An ideal gas at 1 bar, of rigid rotors with PBE0-D3(BJ)'s unscaled harmonic vibrations. The entropy of modes under about 100 cm⁻¹ is damped by Grimme's formula. Only one conformer counts, so entropies and free energies of floppy molecules are rough. All the methods share these terms, and the spin–orbit shift.", "charges_and_bond_orders": "Intrinsic charges and spin populations come from the DFT code's own form of intrinsic atomic orbitals, and bond orders are Wiberg–Mayer indices in similar orbitals.", "spin_orbit_coupling": "Its shift is that of self-consistent two-component PBE0, in a triple-zeta basis with spin–orbit core potentials on heavy atoms. A light degenerate radical has its first-order lowering instead, and a free F, Cl or Br atom has its hydride's shift plus that lowering (an atom's from the DFT code's built-in PBE atom)."}, "check_against_measurements": "On 30 measured transition metals' bond enthalpies (nearly all to F, Cl or methyl, and none of them to Zr or Hf), ωB97M-V is off by a mean of 18 kJ/mol (4.8%), and passes the marks that were set beforehand. Its changes between like molecules are 23% off, and 47 of the 49 clear ones have the right sign. The other methods' mean errors are PBE0-D3(BJ) 3.7%, r²SCAN-D4 6.2%, ωB97M(2) 5.3%, CCSD(T) 3.8% on 25. CCSD(T)'s leaves out 1 case with a free Cu atom or opposed spins, withheld by a rule made after this check showed that such values can be far off.", "check_of_the_search": "Of 139 random reactions that were searched again, with 2.5 times the effort and other random starts, 0 of 263 species and 2 of 32 saddles came out over 4 kJ/mol lower. The largest fall in a barrier was 41 kJ/mol (13%). The reaction enthalpies moved by a mean of 0.1 kJ/mol (0.04%). That leaves out 1 whose repeat hadn't ended.", "products_less_reactants": {"enthalpy_at_298_K_kJ_per_mol": {"ωB97M-V": 183.6, "PBE0-D3(BJ)": 188.9, "r²SCAN-D4": 203.6, "ωB97M(2)": 200.0, "CCSD(T)": 194.8}, "agreement": "The 5 values agree on its sign. They span 20 kJ/mol, or 11% of ωB97M-V's.", "its_parts_kJ_per_mol": {"ωB97M-V electronic energy": 202.6, "spin–orbit shift": -6.3, "PBE0-D3(BJ) zero-point energy": -17.0, "heating to 298 K": 4.3}, "PBE0-D3(BJ)_entropy_at_298_K_J_per_mol_K": 212, "ωB97M-V_Gibbs_energy_at_1_bar_kJ_per_mol": {"298 K": 120, "500 K": 76, "700 K": 33}, "D3(BJ)_dispersion's_part_of_PBE0's_value_kJ_per_mol": 16.1}, "the_broken_bond_in_PBE0-D3(BJ)": {"ligand": "iBu", "distances_Å": {"W–C": 2.106}, "bond_order": 0.9, "relaxed_force_constant_N_per_m": 203, "ligand's_intrinsic_charge_e": -0.12, "ligand's_Bader_charge_e": -0.15, "electronic_energy_to_part_the_unrelaxed_fragments_kJ_per_mol": 300, "their_relaxation_afterwards_kJ_per_mol": {"the rest": -63, "the ligand": -29}}, "ceilings_on_the_rate": {"method": "A rough ceiling, as no path was searched: the equilibrium constant, times the rate at which the two products would rejoin if every collision of hard spheres 5 Å across did so, and at most kT/h. A barrier to rejoining, a change of spin or the need to line up makes the real rate lower, perhaps by powers of ten. It's the forward rate alone, in the high-pressure limit, so a small molecule at a reactor's pressure can be far slower, and a surface far faster. The rates aren't checked against measurements, and an error of 10 kJ/mol changes one 8-fold at 300 °C. The methods share their entropies, whose error can be tenfold too, and isn't in the spread.", "200 °C": {"log10_of_the_rate_per_s": {"ωB97M-V": 0.7, "PBE0-D3(BJ)": 0.1, "r²SCAN-D4": -1.5, "ωB97M(2)": -1.1, "CCSD(T)": -0.6}, "spread_across_methods_in_powers_of_ten": 2.2, "in_ωB97M-V": {"set_by": "the products' parting", "ΔH_kJ_per_mol": 183, "log10_of_the_prefactor_of_exp(−ΔH/RT)_per_s": 20.9}}, "300 °C": {"log10_of_the_rate_per_s": {"ωB97M-V": 4.2, "PBE0-D3(BJ)": 3.7, "r²SCAN-D4": 2.4, "ωB97M(2)": 2.7, "CCSD(T)": 3.2}, "spread_across_methods_in_powers_of_ten": 1.8, "in_ωB97M-V": {"set_by": "the products' parting", "ΔH_kJ_per_mol": 182, "log10_of_the_prefactor_of_exp(−ΔH/RT)_per_s": 20.8}}, "400 °C": {"log10_of_the_rate_per_s": {"ωB97M-V": 6.7, "PBE0-D3(BJ)": 6.3, "r²SCAN-D4": 5.1, "ωB97M(2)": 5.4, "CCSD(T)": 5.8}, "spread_across_methods_in_powers_of_ten": 1.6, "in_ωB97M-V": {"set_by": "the products' parting", "ΔH_kJ_per_mol": 181, "log10_of_the_prefactor_of_exp(−ΔH/RT)_per_s": 20.8}}}, "species": [{"species": "W(iBu)F5", "name": "pentafluoro(isobutyl)tungsten", "formula": "C4H9F5W", "spin": "singlet", "starts_relaxed": {"by the learned potential": 32, "by DFT, until clearly higher": 4}, "in_PBE0-D3(BJ)": {"bonds_to_the_centre": [{"ligand": "iBu", "count": 1, "distances_Å": {"W–C": 2.106}, "bond_order": 0.9, "relaxed_force_constant_N_per_m": 203, "ligand's_intrinsic_charge_e": -0.12}, {"ligand": "F", "count": 5, "distances_Å": {"W–F": 1.844}, "bond_order": 0.79, "relaxed_force_constant_N_per_m": 451, "ligand's_intrinsic_charge_e": -0.44}], "angles_degrees": {"C–W–F": [78, 84, 87, 111, 145], "F–W–F": [80, 82, 83, 84, 95, 117, 121, 153, 157]}, "centre's_charge_e": {"intrinsic": 2.31, "Bader": 3.23}, "dipole_moment_D": 2.8, "highest_filled_level_eV": -8.89, "orbital_gap_eV": 5.09, "zero_point_energy_kJ_per_mol": 351.2, "entropy_at_298_K_J_per_mol_K": 474, "strongest_harmonic_infrared_bands_[cm⁻¹,km/mol]": [[633, 132], [688, 214], [697, 178], [734, 81], [3127, 64]], "atoms_Å": "W 0.000 0.000 0.000; C -0.334 3.111 3.251; C 0.431 2.225 2.273; C 1.545 1.471 2.986; C -0.536 1.285 1.581; H -0.796 2.512 4.040; H -1.123 3.675 2.750; H 0.341 3.826 3.727; H 0.880 2.867 1.512; H 2.170 0.909 2.292; H 2.189 2.169 3.523; H 1.137 0.764 3.713; H -1.303 1.855 1.023; H -1.058 0.643 2.297; F -1.574 -0.904 0.324; F -0.935 0.433 -1.531; F 0.645 -1.083 1.356; F 1.407 -0.821 -0.881; F 0.982 1.520 -0.402"}}, {"species": "WF5", "name": "tungsten pentafluoride", "formula": "F5W", "spin": "doublet", "⟨S²⟩_in_ωB97M-V": 0.752, "starts_relaxed": {"by the learned potential": 16, "by DFT, until clearly higher": 5}, "in_PBE0-D3(BJ)": {"bonds_to_the_centre": [{"ligand": "F", "count": 2, "distances_Å": {"W–F": 1.826}, "bond_order": 0.88, "relaxed_force_constant_N_per_m": 272, "ligand's_intrinsic_charge_e": -0.42}, {"ligand": "F", "count": 2, "distances_Å": {"W–F": 1.882}, "bond_order": 0.73, "relaxed_force_constant_N_per_m": 450, "ligand's_intrinsic_charge_e": -0.5}, {"ligand": "F", "count": 1, "distances_Å": {"W–F": 1.805}, "bond_order": 0.89, "relaxed_force_constant_N_per_m": 545, "ligand's_intrinsic_charge_e": -0.4}], "angles_degrees": {"F–W–F": [90, 109, 125, 126, 179]}, "centre's_charge_e": {"intrinsic": 2.25, "Bader": 3.08}, "centre's_intrinsic_spin_population": 0.84, "dipole_moment_D": 0.73, "highest_filled_level_eV": -6.92, "orbital_gap_eV": 3.11, "zero_point_energy_kJ_per_mol": 27.9, "entropy_at_298_K_J_per_mol_K": 373, "strongest_harmonic_infrared_bands_[cm⁻¹,km/mol]": [[194, 22], [647, 177], [663, 285], [748, 157], [760, 21]], "atoms_Å": "W 0.000 0.000 0.000; F -0.777 -0.632 -1.526; F -0.736 -1.440 0.963; F 1.660 -0.736 0.181; F 0.746 1.425 -0.978; F -0.762 1.170 1.144"}}, {"species": "iBu", "name": "isobutyl radical", "formula": "C4H9", "smiles": "[CH2]C(C)C", "spin": "doublet", "⟨S²⟩_in_ωB97M-V": 0.753}], "run_times": ["search over shapes, conformers and spins, with the learned potential OrbMol-v2, 3 runs (6 to 19 atoms): 25 to 194 s each on 4 vCPUs (AMD EPYC, Intel Xeon).", "PBE0-D3(BJ) relaxations and vibrations, in the DFT code (19 atoms): 1,183 s on 8 vCPUs (AMD EPYC).", "single points in four functionals, with PBE0's charges and bond orders, in the DFT code (19 atoms): 217 s on 8 vCPUs (AMD EPYC).", "PBE0-D3(BJ) relaxations and vibrations, in the DFT code, 2 runs (6 to 13 atoms): 43 to 1,628 s each on 4 vCPUs (AMD EPYC).", "single points in four functionals, with PBE0's charges and bond orders, in the DFT code, 2 runs (6 to 13 atoms): 35 to 118 s each on 4 vCPUs (AMD EPYC).", "PBE0 single points without and with spin–orbit coupling, in the DFT code (19 atoms): 25 s on 8 vCPUs (AMD EPYC).", "CCSD(T) in a triple-zeta basis, and MP2 in a quadruple-zeta one, in the DFT code (19 atoms): 30 s on one H200.", "PBE0 single points without and with spin–orbit coupling, in the DFT code, 2 runs (6 to 13 atoms): 27 to 35 s each on 4 vCPUs (AMD EPYC).", "CCSD(T) in a triple-zeta basis, and MP2 in a quadruple-zeta one, in the DFT code (6 atoms): 285 s on 16 vCPUs (AMD EPYC).", "CCSD(T) in a triple-zeta basis, and MP2 in a quadruple-zeta one, in the DFT code (13 atoms): 80 s on 8 vCPUs (AMD EPYC).", "PBE0-D3(BJ) single points of the two unrelaxed fragments, in the DFT code (6 atoms): 16 s on 8 vCPUs (AMD EPYC)."]}